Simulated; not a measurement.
{"formula": "Pb2ThF8", "space_group": "C2/m", "property": "electric field gradients and quadrupole couplings", "method": {"name": "r²SCAN+rVV10", "program": "dft", "known_error": "In our tests on 74 crystals, 83 quadrupole couplings of various elements lay typically 10% from the measured ones, and within 25% four times in five, though small ones can be far off."}, "notes": ["The gradients are for atoms at rest. Vzz is the tensor's principal value of largest size. A coupling is the size of eQVzz/h, for the isotope's tabulated quadrupole moment Q (Stone, IAEA, INDC(NDS)-0833, 2021). A site's number counts its element's sites in the structure's order.", "Spin–orbit coupling is left out, which can move the gradients at and beside Pb and Th. In our tests it moved some heavy elements' by next to nothing, and Bi's in Bi₂Se₃ by over half.", "We haven't compared a gradient at Pb and Th with measurement, so the known error doesn't cover it.", "The remaining notes are on the crystal's structure and ground state.", "Without spin–orbit coupling, the gap in r²SCAN+rVV10 of a halide of Tl or Pb is typically about 10% too narrow.", "With spin–orbit coupling a gap in r²SCAN+rVV10 is usually too narrow, so it needn't be nearer the real one than the gap without."], "caution": "Some of these results are doubtful; see the notes after them.", "structure": {"cell": {"a": 14.52, "b": 4.099, "c": 5.787, "beta": 111.51}, "sites": [["Pb", "4i", 0.3162, 0, 0.3239], ["Th", "2a", 0, 0, 0], ["F", "4i", 0.0967, 0, 0.4104], ["F", "4i", 0.1501, 0, 0.9509], ["F", "4i", 0.2914, 0, 0.7032], ["F", "4i", 0.4823, 0, 0.1962]], "relaxed_in": "r²SCAN+rVV10", "starting_structure": "a calculated one from the Alexandria database"}, "values": {"sites": {"Pb": {"Vzz_1e21_V_per_m2": 12.2, "asymmetry": 0.97}, "Th": {"Vzz_1e21_V_per_m2": -21.8, "asymmetry": 0.48, "Vzz_axis": "along c", "isotope": "229Th", "quadrupole_coupling_size_MHz": 1639, "highest_NQR_line_MHz": 472}, "F1": {"Vzz_1e21_V_per_m2": 2.48, "asymmetry": 0.85}, "F2": {"Vzz_1e21_V_per_m2": 2.52, "asymmetry": 0.86}, "F3": {"Vzz_1e21_V_per_m2": -2.4, "asymmetry": 0.53}, "F4": {"Vzz_1e21_V_per_m2": 2.7, "asymmetry": 0.92}}}, "ground_state": {"method": "r²SCAN+rVV10", "program": "dft", "energy_above_hull_meV_per_atom": 38, "magnetic_order": "none"}, "notes_on_the_results": {"notes": ["Where the asymmetry is near 1, Vzz's sign and axis say little.", "The remaining notes are on the crystal's structure and ground state.", "The crystal lies 38 meV per atom above another structure of this formula, one from our own calculations in space group P-1."]}, "run_times": {"this_property": ["r²SCAN+rVV10 single point with electric field gradients (11 atoms, 243 k-points): 11 s on 16 vCPUs (Intel Xeon)."]}}